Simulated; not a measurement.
{"formula": "CsLiTcI6", "space_group": "P312", "property": "magnetic ground state among collinear orders", "method": {"name": "r²SCAN+rVV10", "program": "dft", "known_error": "On insulators without a U in our tests, it told rightly whether a magnet has a net moment or is an antiferromagnet in 124 of 135, missed measured ordered moments by 0.4 μB on average, and gave an order to 9 of 22 that really have none. Its competing phases and elements may have used any of our builds. Put on one zero, their energies agreed within 0.13 meV per atom in nine of ten, but about one magnetic run in fifty ended in another state."}, "notes": ["The moments are spins alone, and a site's is that within a sphere whose radius is about 0.4 of its atom's shortest bond. That holds only a third to three quarters of a 4d or 5d ion's spin.", "The values with spin–orbit coupling rest on a further run, with no atom moved and the spins started along c. All the others leave it out.", "Without a U, the gap in r²SCAN+rVV10 of a compound with moments on an open d shell can be several times too narrow.", "With spin–orbit coupling a gap in r²SCAN+rVV10 is usually too narrow, so it needn't be nearer the real one than the gap without.", "The nearest spins form triangles, whose three spins can't all be opposed. So a non-collinear order, which this search leaves out, may be lower."], "caution": "Some of these results are doubtful; see the notes after them.", "values": {"magnetic_order": "antiferromagnetic", "kind_of_order_is_decided_in_this_method": true, "net_moment_μB_per_formula_unit": 0.0, "site_moments_μB": {"Tc": [2.32, -2.32]}, "with_spin_orbit": {"sizes_of_spin_moments_μB": {"Tc": 2.31}}, "without_it_on_the_same_k_points": {"sizes_of_spin_moments_μB": {"Tc": 2.32}}, "list_of_orders": [{"order": "the ground state's order (spins opposed in 2/3 of the Tc–Tc pairs at 7.27 Å and all at 8.62 Å)", "energy_meV_per_magnetic_atom": -4.6}, {"order": "spins opposed in 2/3 of the Tc–Tc pairs at 7.27 Å and none at 8.62 Å", "energy_meV_per_magnetic_atom": -4.4}, {"order": "spins opposed in none of the Tc–Tc pairs at 7.27 Å and all at 8.62 Å", "energy_meV_per_magnetic_atom": -0.6}, {"order": "parallel spins", "energy_meV_per_magnetic_atom": 0}]}, "structure": {"cell": {"a": 7.273, "c": 8.622}, "sites": [["Cs", "1a", 0, 0, 0], ["Li", "1d", "1/3", "2/3", 0.5], ["Tc", "1f", "2/3", "1/3", 0.5], ["I", "6l", 0.3688, 0.0178, 0.6842]], "relaxed_in": "r²SCAN+rVV10", "starting_structure": "a calculated one from the Alexandria database"}, "ground_state": {"method": "r²SCAN+rVV10", "program": "dft", "energy_above_hull_meV_per_atom": 91}, "notes_on_the_results": {"notes": ["By their coarse meshes of k-points, the list's energies can be several meV off.", "Spins are opposed in 2/3 of the Tc–Tc pairs at 7.27 Å and in all at 8.62 Å. The spins form alternating (101) layers, 5.1 Å apart. With its spins parallel, the net moment is 3.00 μB per formula unit, which counts the spin outside the spheres too.", "This is the lowest state found from five collinear starts. The list's distances and energies, per Tc, are from rougher runs with fewer k-points, on the structure relaxed from parallel spins. With the two compared states relaxed and with the full k-points, this state lies 4.6 meV per Tc below parallel spins. The list leaves out the state without moments, which lies at +1395."]}}